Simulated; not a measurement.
{"formula": "SrAgIn", "space_group": "Imm2", "property": "electric field gradients and quadrupole couplings", "method": {"name": "r²SCAN", "program": "dft", "known_error": "In our tests on 74 crystals, 83 quadrupole couplings of various elements lay typically 10% from the measured ones, and within 25% four times in five, though small ones can be far off."}, "notes": ["The gradients are for atoms at rest. Vzz is the tensor's principal value of largest size. A coupling is the size of eQVzz/h, for the isotope's tabulated quadrupole moment Q (Stone, IAEA, INDC(NDS)-0833, 2021). A site's number counts its element's sites in the structure's order.", "Spin–orbit coupling is left out, which can move the gradients at and beside In. In our tests it moved some heavy elements' by next to nothing, and Bi's in Bi₂Se₃ by over half."], "caution": "Some of these results are doubtful; see the notes after them.", "structure": {"cell": {"a": 4.972, "b": 7.994, "c": 8.321}, "sites": [["Sr", "2a", 0, 0, 0], ["Sr", "2b", 0, 0.5, 0.1022], ["Ag", "4d", 0, 0.1973, 0.3863], ["In", "4d", 0, 0.3119, 0.7153]], "relaxed_in": "r²SCAN", "starting_structure": "a calculated one from the Open Quantum Materials Database"}, "values": {"sites": {"Sr1": {"Vzz_1e21_V_per_m2": 1.13, "asymmetry": 0.27, "isotope": "87Sr", "quadrupole_coupling_size_MHz": 8.33, "highest_NQR_line_MHz": 1.38}, "Sr2": {"Vzz_1e21_V_per_m2": 1.91, "asymmetry": 0.94, "isotope": "87Sr", "quadrupole_coupling_size_MHz": 14.1, "highest_NQR_line_MHz": 2.17}, "Ag": {"Vzz_1e21_V_per_m2": 9.17, "asymmetry": 0.34}, "In": {"Vzz_1e21_V_per_m2": 3.2, "asymmetry": 0.41, "Vzz_axis": "towards a neighbouring Ag", "isotope": "115In", "quadrupole_coupling_size_MHz": 59.7, "highest_NQR_line_MHz": 9.81}}}, "ground_state": {"method": "r²SCAN", "program": "dft", "energy_above_hull_meV_per_atom": 0, "magnetic_order": "none"}, "notes_on_the_results": {"notes": ["By Löwdin's projections, In's p orbital along the axis of Vzz holds 0.83 electrons, and the two across it 0.85 each on average. These counts move charge from anions to cations, so they compare only between sites with like neighbours, and to about 0.03 electron. In our tests an imbalance of under 0.2 electron followed the gradient poorly.", "At Sr1, Sr2 and Ag, a coarser mesh of k-points may change the gradient by up to a quarter, or by 0.04 × 10²¹ V/m² where it is small.", "Where the asymmetry is near 1, Vzz's sign and axis say little.", "The remaining notes are on the crystal's structure and ground state.", "Learned potentials relaxed some other structures of this formula and put them higher, and DFT didn't calculate them, so one may still be lower."]}, "run_times": {"this_property": ["r²SCAN single point with electric field gradients, 2 runs (6 atoms): 14 s (1,215 k-points) and 23 s (2,560 k-points) on 16 vCPUs (AMD EPYC).", "r²SCAN single point (6 atoms, 576 k-points): 39 s on 4 vCPUs (AMD EPYC).", "Together these used 12 vCPU-minutes."]}}